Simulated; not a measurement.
{"formula": "CsLi2Cl2F", "space_group": "Cmcm", "property": "Bader charges", "method": {"name": "r²SCAN+rVV10, with Bader's analysis of the density", "program": "our DFT code", "known_error": "In our tests on over 100 crystals, our DFT code's and VASP's mean charges of an element differed by 0.01 e in the median, and by about 0.3 e at most, in perchlorates, where our DFT code's match a calculation with all the electrons."}, "notes": ["A Bader charge is not an oxidation state: in a salt it's usually smaller, and in an alloy it also counts how the atoms share the space.", "Our own script averages the atoms' charges, and gives any maximum of the density on a bond between two like atoms of a non-metal or metalloid to those atoms.", "The remaining notes are on the crystal's structure and ground state.", "The gap of a halide in r²SCAN+rVV10 is typically 25 to 35% too narrow, by our tests."], "values": {"mean_charges_e": {"Cs": 0.87, "Li": 0.9, "Cl": -0.87, "F": -0.92}, "mean_basin_volumes_Å3": {"Cs": 38.4, "Li": 3.3, "Cl": 37.1, "F": 20.2}}, "structure": {"cell": {"a": 9.377, "b": 11.223, "c": 5.372}, "sites": [["Cs", "4c", 0, 0.1664, 0.25], ["Li", "8e", 0.3676, 0, 0], ["Cl", "8g", 0.2244, 0.8813, 0.25], ["F", "4c", 0, 0.5406, 0.25]], "relaxed_in": "r²SCAN+rVV10", "starting_structure": "a calculated one from the Alexandria database"}, "ground_state": {"method": "r²SCAN+rVV10", "program": "our DFT code", "energy_above_hull_meV_per_atom": 71, "magnetic_order": "none"}, "run_times": {"this_property": ["Our DFT code, r²SCAN+rVV10 single point with Bader charges (12 atoms, 128 k-points): 48 s on 4 vCPUs (Intel Xeon)."]}}